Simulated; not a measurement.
{"formula": "Ti2AuB2", "space_group": "Cmmm", "property": "Bader charges", "method": {"name": "r²SCAN, with Bader's analysis of the density", "program": "our DFT code", "known_error": "In our tests on over 100 crystals, our DFT code's and VASP's mean charges of an element differed by 0.01 e in the median, and by about 0.3 e at most, in perchlorates, where our DFT code's match a calculation with all the electrons."}, "notes": ["A Bader charge is not an oxidation state: in a salt it's usually smaller, and in an alloy it also counts how the atoms share the space.", "Our own script averages the atoms' charges, and gives any maximum of the density on a bond between two like atoms of a non-metal or metalloid to those atoms.", "Electrons between the atoms, as in an electride, count as an atom's unless the density has a maximum there.", "The values leave out spin–orbit coupling."], "structure": {"cell": {"a": 3.049, "b": 11.378, "c": 3.388}, "sites": [["Ti", "4i", 0, 0.1483, 0], ["Au", "2c", 0.5, 0, 0.5], ["B", "4j", 0, 0.2889, 0.5]], "relaxed_in": "r²SCAN", "starting_structure": "a calculated one from the Open Quantum Materials Database"}, "values": {"mean_charges_e": {"Ti": 1.49, "Au": -1.15, "B": -0.92}, "mean_basin_volumes_Å3": {"Ti": 9.1, "Au": 21.5, "B": 9.5}}, "ground_state": {"method": "r²SCAN", "program": "our DFT code", "energy_above_hull_meV_per_atom": 66, "magnetic_order": "none"}, "run_times": {"this_property": ["Our DFT code, r²SCAN single point with Bader charges (5 atoms, 1,760 k-points): 18 s on 4 vCPUs (AMD EPYC)."]}}